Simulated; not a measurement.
{"formula": "Cs4Mg3Cl10", "space_group": "I4/mmm", "property": "refractive index and optical absorption", "method": {"name": "r²SCAN+rVV10 by independent particles, moved to HSE06's gap, without excitons, local fields, phonons or spin–orbit coupling", "program": "dft", "known_error": "In our tests on 54 crystals with direct gaps over 1.2 eV, it missed the refractive index measured below the gap by 3% on average, while Abbe numbers were about a quarter too high, and absorption near the edge was often only half the measured."}, "notes": ["The onsets rest on HSE06's gap, which is too narrow in such halides, and leave out excitons, which lower a real edge and so take back part of that error. In our tests on five, that gap lay from 1.5 eV under the measured edge of absorption to 0.3 above it.", "The remaining notes are on the crystal's structure and ground state.", "The gap of a halide in r²SCAN+rVV10 is typically 25 to 35% too narrow, by our tests."], "values": {"refractive_index_at_long_wavelengths": 1.7, "electronic_permittivity": 2.9, "refractive_index_at_589_nm": 1.72, "birefringence_at_long_wavelengths": 0.001, "birefringence_at_589_nm": 0.001, "abbe_number": 50, "onset_of_direct_absorption_at_1_per_μm_eV": 6.1, "onset_above_band_gap_eV": 0.26, "onset_of_direct_absorption_at_10_per_μm_eV": 7.2, "direct_absorption_at_589_nm_per_μm": 0, "efficiency_of_an_ideal_solar_cell_0.5_μm_thick_by_direct_absorption_percent": 0.0}, "structure": {"cell": {"a": 5.047, "c": 36.934}, "sites": [["Cs", "4e", 0, 0, 0.2982], ["Cs", "4e", 0, 0, 0.4323], ["Mg", "2a", 0, 0, 0], ["Mg", "4e", 0, 0, 0.1373], ["Cl", "4c", 0, 0.5, 0], ["Cl", "4e", 0, 0, 0.0683], ["Cl", "4e", 0, 0, 0.2044], ["Cl", "8g", 0, 0.5, 0.1359]], "relaxed_in": "r²SCAN+rVV10", "starting_structure": "a calculated one from the Alexandria database"}, "ground_state": {"method": "r²SCAN+rVV10", "program": "dft", "energy_above_hull_meV_per_atom": 7, "magnetic_order": "none"}, "notes_on_the_results": {"notes": ["Every transition is moved up by 0.59 eV, which makes the least direct gap 6.08 eV, as in HSE06. The band gap in HSE06 is 5.84 eV, and without phonons nothing is absorbed between the two.", "The transition across r²SCAN+rVV10's least direct gap, at Γ, is allowed: its Kane energy 2|p|²/m is 5.68 eV, as a mean over polarisations (5.5 across c and 5.9 along c). That is summed over the 3 transitions within about 0.03 eV of the lowest.", "The polarisations' onsets lie close together: their spread, from where one reaches 1 per μm to where all do, is 0.02 eV.", "Up to 13 eV, the mean ε₂, smoothed by 0.1 eV, has a peak of 5.1 at 9.7 eV."]}, "run_times": {"this_property": ["HSE06 single point with band energies (17 atoms, 25 k-points, bands at 5 k-points): 62 s on 16 vCPUs (Intel Xeon).", "r²SCAN+rVV10 single point with independent-particle optics (17 atoms, 49 k-points, 152 bands, k·p interpolation between the k-points): 45 s on 4 vCPUs (Intel Xeon).", "r²SCAN+rVV10 single point with independent-particle optics (17 atoms, 49 k-points, 1 k-point for the optics, 47 empty bands): 36 s on 4 vCPUs (AMD EPYC).", "Together these used 22 vCPU-minutes."]}}